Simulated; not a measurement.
{"formula": "YNiSb2", "space_group": "P4/nmm", "property": "orbital make-up of the electronic states", "method": {"name": "r²SCAN, with Löwdin's projections of the states", "program": "our DFT code", "known_error": "In our tests on 61 crystals, our DFT code and VASP agreed within 0.05 eV on a centre and 1 point on a share nine times in ten, but another choice of orbitals often changes a share by 10 to 60% of itself, and typically moves a centre by 0.1 eV, or by 0.3 for an early metal's d and 0.7 for a metal's p."}, "notes": ["Our DFT code projects the states on free atoms' orbitals, made orthogonal by Löwdin's method, and our own script averages over energy, so counts and shares are approximate.", "A shell's centre is the mean energy of the middle 80% of its filled states, over all its element's atoms, and its marks are the means around their 10% and 90% points. Its count includes its share of the bonds, so a formally empty shell has one too.", "Energies are from the Fermi level, and states are counted down to −12 eV, or −17 for Y 4d, Sb 5s and Sb 5p. A shell may have gaps between its marks, so its centre is a mean and needn't be a level. Weight in a distant band can pull a mark far out, and the centre too.", "Densities of states are of both spins, and are converged to about 5%, except beside narrow peaks and in dips. Those at the Fermi level are averaged over about 0.1 eV, so beside a steep edge they take in its tail.", "The rest of the states lies in shells that aren't named, such as most elements' outer s, or in no orbital, as between the atoms. Most metals' empty p shells aren't projected on, so their neighbours' counts and shares take in part of that weight.", "The d shell of Y is wide enough to take in part of the neighbours' states, so its weight in the filled states and at the Fermi level can be too high.", "These states are calculated without spin–orbit coupling, which would split Sb 5p."], "structure": {"origin_choice": 2, "cell": {"a": 4.339, "c": 9.461}, "sites": [["Y", "2c", 0.25, 0.25, 0.2395], ["Ni", "2a", 0.75, 0.25, 0], ["Sb", "2b", 0.75, 0.25, 0.5], ["Sb", "2c", 0.25, 0.25, 0.8631]], "relaxed_in": "r²SCAN", "starting_structure": "a calculated one from the Alexandria database"}, "values": {"filled_shells": {"Y 4d": {"electrons_per_atom": 2.2, "centre_eV": -2.8, "lower_mark_eV": null, "upper_mark_eV": -0.5}, "Ni 3d": {"electrons_per_atom": 9.0, "centre_eV": -1.83, "lower_mark_eV": -3.4, "upper_mark_eV": -0.7}, "Sb 5s": {"electrons_per_atom": 1.6, "centre_eV": -9.77, "lower_mark_eV": -11.4, "upper_mark_eV": -5.0}, "Sb 5p": {"electrons_per_atom": 3.5, "centre_eV": -3.38, "lower_mark_eV": -6.0, "upper_mark_eV": -1.0}}, "states_at_the_fermi_level_per_eV_per_atom": 0.54, "mean_states_per_eV_per_atom_in_ranges_from_the_fermi_level": {"−1.5 to 0 eV": 0.79, "−0.3 to 0 eV": 0.65, "0 to 0.3 eV": 0.41, "0 to 1.5 eV": 0.3}, "shares_at_the_fermi_level_percent": {"Ni 3d": 35, "Sb 5p": 34, "Y 4d": 24, "Sb 5s": 3, "the rest": 4}, "states_at_the_fermi_level_per_eV_per_atom_of_its_element": {"Y 4d": 0.52, "Ni 3d": 0.77, "Sb 5s": 0.03, "Sb 5p": 0.37}}, "ground_state": {"method": "r²SCAN", "program": "our DFT code", "energy_above_hull_meV_per_atom": 73, "magnetic_order": "none"}, "notes_on_the_results": {"notes": ["Part of Y 4d lies far down, among the s bands, which pull its lower mark down to −8.4 eV, so that isn't given as a value.", "Within 1.5 eV of the Fermi level the density of states, per eV and atom and averaged over about 0.1 eV, is highest (1.83) at the lower end of that range. Within 1.5 eV of the Fermi level it is lowest (0.21) at +1.30 eV."]}, "run_times": {"this_property": ["Our DFT code, r²SCAN single point with density of states (8 atoms, 256 k-points, 1,575-point k-mesh for the density of states): 13 s on 16 vCPUs (AMD EPYC)."]}}